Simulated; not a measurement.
{"formula": "LaYTe2", "space_group": "R3m", "property": "band gap", "method": {"name": "HSE06, without phonons or spin–orbit coupling, but for the values that name the coupling", "program": "dft", "known_error": "In our tests HSE06 closed several narrow gaps, of up to 0.3 eV, and an optical one of 0.75 eV. A zero can also be false where the real crystal has a lower symmetry."}, "notes": ["The calculation keeps the crystal's symmetry, so it could miss a gap that needs orbitals or charges to order, or atoms to pair."], "caution": "The crystal's structure or ground state is in some doubt; see the notes after the results.", "structure": {"cell": {"a": 4.299, "c": 23.63}, "sites": [["La", "3a", 0, 0, 0], ["Y", "3a", 0, 0, 0.1756], ["Te", "3a", 0, 0, 0.4248], ["Te", "3a", 0, 0, 0.5839]], "relaxed_in": "r²SCAN+rVV10", "starting_structure": "a calculated one from the Alexandria database"}, "values": {"band_gap_eV": 0.0, "band_gap_with_spin_orbit_eV": 0.0}, "ground_state": {"method": "r²SCAN+rVV10", "program": "dft", "energy_above_hull_meV_per_atom": 54, "band_gap_eV": 0.0, "band_gap_with_spin_orbit_eV": 0.0, "magnetic_order": "none"}, "notes_on_the_results": {"notes": ["When HSE06 is made self-consistent with spin–orbit coupling, there is still no gap.", "The remaining notes are on the crystal's structure and ground state.", "Another structure of this formula, one from Alexandria in space group R-3m, lies 43 meV per atom below the crystal."]}, "run_times": {"this_property": ["HSE06 single point with band energies (4 atoms, 196 k-points, bands at 6 k-points): 76 s on 16 vCPUs (Intel Xeon).", "r²SCAN+SOC single point with band energies (4 atoms, 256 k-points, with a search for the band edges over many further k-points): 15 s on 16 vCPUs (AMD EPYC).", "HSE06+SOC single point with band energies (4 atoms, 196 k-points, bands at 3 k-points): 3.8 min on 16 vCPUs (AMD EPYC).", "r²SCAN single point, 2 runs (4 atoms): 10 s (81 k-points) and 52 s (2,048 k-points) on 4 vCPUs (Intel Xeon).", "r²SCAN single point with band energies (4 atoms, 392 k-points, bands at 180 k-points): 29 s on 4 vCPUs (Intel Xeon).", "Together these used 91 vCPU-minutes."]}}